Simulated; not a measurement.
{"material": "amorphous Al₆₁Si₃₀Hf₉ oxynitride with 49% N", "family": "amorphous high-κ oxides", "design": {"base": "Al", "second": "Si", "second_percent": 30, "third": "Hf", "third_percent": 9, "fourth": null, "fourth_percent": 0, "nitrogen": 49}, "nominal_atomic_percent": {"Al": 25.83, "Hf": 3.81, "N": 28.25, "O": 29.4, "Si": 12.7}, "method": "One cell of this glass, which learned potentials quenched from the melt and DFT then relaxed. One cell's values scatter about the glass's. Springs kept the hot anions from pairing. So fast a quench leaves more disorder than a real glass has, and the composition may really crystallise or unmix. VASP then calculated the cells in r²SCAN+rVV10 at one k-point, without spin. A cell counts as relaxed if no force is over 0.15 eV/Å. A learned potential proposes how the ions follow a strain or a field, and directions in which it slides are pinned. That can leave one cell's modulus a fifth too high. The moduli are Voigt's averages, an upper bound. Neighbours are counted within 1.32 times the cation's usual distance to its three nearest anions, and their means are over the cations. The mean bond length averages each kind of bond's median. The formation energy is from the elements' crystals and molecules, whose runs had their own cutoff and k-meshes, with no correction. The electrons' responses are plain r²SCAN's. The spectrum is of independent electrons on a finer mesh, with the empty bands raised by HSE06's shift. Tauc's line is fitted where α is 30,000 to 200,000 per cm, and no gap is given where it ends well below the cells' lowest transitions. The index is at 633 nm, from ε∞ in a finite field, with that spectrum's dispersion.", "check_against_measurements": {"summary": "Against measurements on dense films and bulk glasses of oxides and oxynitrides, this method's mean error, and its root-mean-square error in a change, were: density 1% low and 5% (45 cases); Young's modulus 18% low and 21% (29 cases); index 1% high and 3% (34 cases); dielectric constant κ 3% low and 37% (76 cases); Tauc gap 13% low and 23% (31 cases, and 1 with no value). Over amorphous materials of all sorts, they were 1% high and 2% for 50 bond lengths, and 1% high and 13% for 53 coordination numbers. No formation energy or thermal conductivity was compared.", "properties": {"density": {"bar": "met", "least_change_taken_as_resolved": "12%"}, "Young's modulus": {"bar": "missed, with an error in a change of 21% (23% among films), against a bar of 11% and 64% for predicting no change", "least_change_taken_as_resolved": "26%"}, "refractive index": {"bar": "missed, with an error in a change of 4.1% among films, against a bar of 3.5% and 19% for predicting no change", "least_change_taken_as_resolved": "7%"}, "dielectric constant κ": {"bar": "missed, with an error in a change of 37% (45% among films), against a bar of 15% and 90% for predicting no change", "least_change_taken_as_resolved": "57%"}, "Tauc gap": {"bar": "missed, with an error in a change of 23%, against a bar of 9% and 39% for predicting no change", "least_change_taken_as_resolved": "26%"}, "mean bond length": {"bar": "missed, with an error in a change of 2.7% among films, against a bar of 2% and 22% for predicting no change", "least_change_taken_as_resolved": "4%"}, "mean coordination number": {"bar": "missed, with an error in a change of 13% (15% among films), against a bar of 10% and 69% for predicting no change", "least_change_taken_as_resolved": "17%"}}}, "atoms_in_the_cell": {"Al": 25, "Hf": 3, "N": 27, "O": 29, "Si": 13}, "density_g_per_cm3": 3.626, "youngs_modulus_gpa": 182.28, "mean_coordination": 4.341, "mean_bond_length_angstrom": 1.837, "formation_energy_ev_per_atom": -2.197, "bulk_modulus_gpa": 134.653, "shear_modulus_gpa": 71.517, "failures": [], "structure_from_the_learned_potential": {"cubic_cell_side_angstrom": 10.348, "positions_angstrom": {"Al": [[2.163, 3.401, 3.192], [1.477, 8.65, 4.344], [5.676, 1.318, 6.314], [4.983, 4.702, 1.642], [9.743, 8.014, 9.658], [6.247, 2.033, 0.483], [1.108, 4.262, 9.675], [9.041, 3.021, 9.066], [4.506, 7.718, 1.203], [4.222, 4.067, 5.695], [1.865, 9.396, 1.229], [5.781, 2.174, 3.686], [7.706, 0.542, 3.108], [6.693, 4.653, 9.774], [0.464, 3.878, 6.698], [0.136, 9.566, 6.407], [3.635, 2.701, 0.233], [6.382, 4.986, 4.325], [3.305, 10.035, 7.005], [9.058, 2.895, 1.404], [7.384, 9.383, 0.127], [10.326, 6.873, 6.711], [0.413, 0.883, 2.484], [7.994, 0.547, 8.53], [8.35, 1.731, 5.877]], "Hf": [[4.0, 6.315, 8.214], [8.364, 7.606, 4.71], [7.323, 7.287, 7.855]], "N": [[9.053, 9.052, 0.632], [2.226, 2.697, 9.312], [3.086, 8.357, 7.861], [0.144, 8.411, 7.92], [9.078, 4.533, 2.08], [7.326, 8.634, 6.021], [2.543, 7.084, 4.275], [10.301, 8.108, 5.264], [7.303, 6.253, 3.605], [0.712, 9.324, 2.712], [1.896, 10.083, 5.677], [5.258, 3.607, 0.134], [5.96, 0.999, 2.212], [3.789, 4.228, 7.42], [3.81, 6.609, 10.327], [9.061, 1.379, 2.297], [1.389, 1.862, 3.708], [3.579, 9.231, 1.78], [8.537, 6.162, 6.51], [9.498, 6.946, 2.317], [1.358, 8.126, 10.253], [7.209, 1.484, 7.269], [0.98, 5.5, 6.099], [1.163, 5.445, 0.786], [7.111, 1.379, 4.608], [1.653, 2.499, 6.524], [9.685, 1.284, 8.789]], "O": [[5.064, 8.182, 4.366], [8.31, 9.165, 3.225], [4.833, 5.637, 4.937], [3.288, 3.52, 1.835], [3.941, 1.393, 7.459], [2.858, 4.307, 4.553], [4.931, 9.987, 6.164], [7.606, 9.11, 8.72], [4.562, 6.385, 2.476], [6.784, 5.624, 1.041], [1.964, 5.779, 8.825], [7.74, 4.123, 8.293], [1.741, 0.111, 8.751], [7.783, 3.108, 0.139], [6.0, 5.996, 8.787], [1.262, 0.732, 0.801], [5.846, 8.93, 0.873], [9.126, 3.429, 6.114], [5.321, 7.406, 6.928], [1.02, 4.946, 3.333], [9.944, 0.823, 5.702], [10.285, 4.13, 8.355], [7.046, 0.698, 10.058], [5.794, 3.863, 3.071], [0.052, 2.948, 0.193], [6.698, 4.223, 5.842], [4.376, 1.072, 0.281], [8.656, 6.716, 9.29], [4.742, 2.446, 5.132]], "Si": [[4.837, 10.294, 1.398], [1.793, 5.605, 4.688], [2.113, 6.547, 10.293], [1.693, 8.801, 8.656], [2.954, 2.734, 7.671], [9.525, 8.656, 2.172], [0.091, 5.521, 2.06], [4.199, 6.867, 4.025], [8.018, 4.543, 6.72], [1.263, 1.342, 5.333], [5.682, 8.572, 5.839], [0.878, 1.376, 9.593], [8.016, 5.844, 2.156]]}}, "structure_relaxed_by_dft": {"cubic_cell_side_angstrom": 10.344, "positions_angstrom": {"Al": [[2.173, 3.403, 3.19], [1.485, 8.653, 4.34], [5.698, 1.31, 6.285], [4.99, 4.699, 1.63], [9.739, 8.005, 9.648], [6.239, 2.027, 0.474], [1.109, 4.266, 9.674], [9.031, 3.025, 9.059], [4.514, 7.711, 1.204], [4.222, 4.063, 5.698], [1.866, 9.396, 1.226], [5.768, 2.17, 3.683], [7.702, 0.547, 3.127], [6.687, 4.648, 9.762], [0.46, 3.879, 6.694], [0.137, 9.558, 6.394], [3.632, 2.697, 0.232], [6.37, 4.985, 4.318], [3.313, 10.035, 6.998], [9.047, 2.893, 1.402], [7.379, 9.369, 0.125], [10.324, 6.875, 6.7], [0.413, 0.884, 2.49], [7.99, 0.545, 8.53], [8.351, 1.728, 5.885]], "Hf": [[4.003, 6.316, 8.207], [8.374, 7.603, 4.697], [7.318, 7.281, 7.856]], "N": [[9.052, 9.041, 0.628], [2.222, 2.691, 9.31], [3.089, 8.366, 7.862], [0.142, 8.409, 7.911], [9.066, 4.536, 2.079], [7.337, 8.626, 6.025], [2.546, 7.085, 4.263], [10.31, 8.103, 5.254], [7.278, 6.266, 3.599], [0.71, 9.324, 2.71], [1.899, 10.079, 5.673], [5.252, 3.601, 0.119], [5.963, 0.995, 2.216], [3.79, 4.221, 7.429], [3.813, 6.605, 10.324], [9.057, 1.381, 2.308], [1.404, 1.856, 3.704], [3.577, 9.224, 1.788], [8.543, 6.16, 6.499], [9.488, 6.947, 2.349], [1.355, 8.128, 10.249], [7.206, 1.504, 7.282], [0.981, 5.5, 6.099], [1.149, 5.456, 0.784], [7.093, 1.372, 4.626], [1.652, 2.5, 6.524], [9.676, 1.285, 8.799]], "O": [[5.067, 8.181, 4.364], [8.295, 9.167, 3.223], [4.823, 5.633, 4.938], [3.289, 3.516, 1.831], [3.932, 1.386, 7.456], [2.856, 4.303, 4.559], [4.937, 9.985, 6.159], [7.602, 9.102, 8.715], [4.564, 6.374, 2.471], [6.773, 5.615, 1.038], [1.974, 5.773, 8.829], [7.742, 4.137, 8.289], [1.73, 0.112, 8.758], [7.777, 3.112, 0.134], [5.992, 5.995, 8.782], [1.26, 0.736, 0.81], [5.845, 8.923, 0.877], [9.125, 3.422, 6.112], [5.316, 7.403, 6.926], [1.023, 4.942, 3.329], [9.943, 0.822, 5.692], [10.286, 4.129, 8.353], [7.049, 0.691, 10.063], [5.797, 3.857, 3.063], [0.055, 2.955, 0.202], [6.691, 4.227, 5.838], [4.376, 1.067, 0.281], [8.653, 6.704, 9.287], [4.734, 2.441, 5.128]], "Si": [[4.834, 10.287, 1.403], [1.794, 5.609, 4.687], [2.116, 6.548, 10.294], [1.688, 8.799, 8.65], [2.954, 2.729, 7.67], [9.52, 8.658, 2.171], [0.083, 5.523, 2.065], [4.2, 6.864, 4.018], [8.018, 4.545, 6.709], [1.277, 1.341, 5.331], [5.691, 8.571, 5.837], [0.873, 1.379, 9.598], [8.001, 5.846, 2.161]]}}, "run_times": ["melt and quench on the learned potential PET-MAD-S 1.6 (with VASP's single points, to correct its pressure), 6 runs (97 to 99 atoms): 5,955 to 6,161 s each on 4 vCPUs (AMD EPYC).", "r²SCAN+rVV10 relaxation in VASP, 6 runs (97 to 99 atoms): 263 to 460 s each on 16 vCPUs (AMD EPYC, Intel Xeon).", "r²SCAN response to a field in VASP, 4 runs (97 to 99 atoms): 844 to 2,278 s each on 16 vCPUs (AMD EPYC).", "r²SCAN+rVV10 force constants in VASP, 4 runs (97 to 99 atoms): 373 to 761 s each on 16 vCPUs (AMD EPYC).", "r²SCAN+rVV10 elastic constants in VASP, 6 runs (97 to 99 atoms): 582 to 1,842 s each on 16 vCPUs (AMD EPYC).", "HSE06 levels in VASP, 4 runs (97 to 99 atoms): 82 to 234 s each on 16 vCPUs (AMD EPYC, Intel Xeon).", "r²SCAN optical spectrum in VASP, 4 runs (97 to 99 atoms): 446 to 753 s each on 16 vCPUs (AMD EPYC)."]}